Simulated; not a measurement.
{"formula": "Cu3NbSe2S2", "space_group": "Cmm2", "property": "point defect", "of": {"defect": "Tb on Cu's site", "site": ["Cu", "4c", 0.25, 0.25, 0.4815]}, "method": {"name": "r²SCAN supercell at one k-point, searched from several starting structures in PBEsol, corrected for its size, and set against HSE06's band edges, with the 4f electrons of Tb held in the core, as many as Tb³⁺ has", "program": "VASP 6.6.1, with our DFT code for the band edges and the permittivity, and pydefect 0.10.1 for the correction", "known_error": "This sort of defect wasn't checked systematically, but donors' levels deeper than 0.1 eV were 0.4 eV from measured ones on average, and anion vacancies' 0.6 eV; any level at which the 4f shell of Tb gains or loses an electron is missing, and so is any charge that needs one; formation energies were 0.5 eV off for Schottky and Frenkel pairs, nearly all in halides, and a like calculation of neutral oxygen vacancies was 0.8 eV off."}, "notes": ["The remaining notes are on the crystal's structure and ground state.", "r²SCAN puts Cu's and Ag's filled d levels too high, so such a compound's gap is typically 0.6 to 1.1 eV too narrow, and can close."], "caution": "Some of these results are doubtful; see the notes after them.", "structure": {"cell": {"a": 7.763, "b": 8.004, "c": 5.568}, "sites": [["Cu", "2a", 0, 0, 0], ["Cu", "4c", 0.25, 0.25, 0.4815], ["Nb", "2a", 0, 0, 0.4952], ["Se", "4d", 0.2585, 0, 0.7445], ["S", "4e", 0, 0.2344, 0.2519]], "relaxed_in": "r²SCAN", "starting_structure": "a calculated one from the Materials Project"}, "values": {"host_band_gap_eV": 2.32, "stable_charges": [2, 1, 0], "further_charges_may_be_stable": true, "transition_levels": [{"charges": "+2/+1", "above_valence_band_eV": 0.9, "below_conduction_band_eV": 1.42}, {"charges": "+1/0", "above_valence_band_eV": 1.66, "below_conduction_band_eV": 0.66}], "formation_energy_with_fermi_level_at_valence_band_top_eV": {"+2": 1.23, "+1": 2.13, "0": 3.79}, "formation_energy_with_fermi_level_in_mid_gap_eV": 3.29, "growth_for_these_energies": {"favours_the_defect": "most", "chemical_potentials_from_elements_at_0_K_eV": {"Tb": -4.74, "Cu": 0.0}, "in_equilibrium_with": ["elemental Cu", "solid Cu₃NbSe₃S from OQMD", "solid Cu₂Nb₃S₆ from our own calculations", "solid TbCuS₂ from the Materials Project"]}, "unpaired_electrons_outside_4f_shells": {"+2": 0, "+1": 1, "0": 0}, "capture_of_a_carrier": {"charge_before": 2, "captures": "electron", "zero_phonon_line_eV": 1.42, "relaxation_energy_eV": 0.14, "mean_phonon_energy_meV": 23, "huang_rhys_factor": 6.2, "classical_barrier_to_nonradiative_capture_eV": 2.82, "emission_peak_if_radiative_eV": 1.28, "emission_width_at_300_K_eV": 0.21}}, "ground_state": {"method": "r²SCAN", "program": "our DFT code", "energy_above_hull_meV_per_atom": 0, "magnetic_order": "none"}, "notes_on_the_results": {"notes": ["Charges from +2 to 0 were calculated, in a supercell of 48 atoms whose images lie 9.8 Å apart. There, at one mean-value k-point, away from Γ, VASP relaxed 13 defect structures with PBEsol, and then, with r²SCAN, the best at each charge that the defect held. A relaxation stops, often at its first step in the second functional, once it is predicted to gain under 4 meV more in the first or 8 meV in the second, and that gain is counted. One that runs out of steps may have up to 50 meV left. The size correction (after Kumagai and Oba) uses a static permittivity of 6.8 to 6.9 by axis. Of two sites it is on the one that is lowest at a charge of +2, by 1.30 eV in PBEsol. Its other charges were started only there, and on another site its levels may differ.", "Aligned by the mean electrostatic potential, HSE06's valence-band top lies 0.52 eV below r²SCAN's, and its conduction-band bottom 0.17 eV above r²SCAN's, whose gap is 1.63 eV with the supercell's settings. Unless it is said below, a deep level stays put while those edges move, so its depth changes by that edge's shift.", "At a charge of +2, it has 3 S at 2.57 to 2.91 Å, 2 Se at 2.89 to 2.93 Å and 2 Cu at 3.05 to 3.10 Å, where Cu had 2 S at 2.33 Å, 2 Se at 2.48 Å and 2 Nb at 2.79 Å (of which 2 Nb are now 3.19 to 3.98 Å away and 1 Se is now 4.34 Å away), and lies 2.1 Å off the site. At a charge of +1, with one unpaired electron and 76% of the atoms' spin on one Nb and one Tb, it has 3 S at 2.62 to 2.90 Å, 2 Se at 2.83 to 2.98 Å, 1 Nb at 3.02 Å and 2 Cu at 3.07 to 3.10 Å, where Cu had 2 S at 2.33 Å, 2 Se at 2.48 Å and 2 Nb at 2.79 Å (of which 1 Nb is now 3.90 Å away and 1 Se is now 4.18 Å away), and lies 1.9 Å off the site. At a charge of 0, it has 3 S at 2.61 to 2.97 Å, 2 Se at 2.78 to 3.01 Å, 1 Nb at 3.01 Å and 2 Cu at 3.12 Å, where Cu had 2 S at 2.33 Å, 2 Se at 2.48 Å and 2 Nb at 2.79 Å (of which 1 Nb is now 3.77 Å away and 1 Se is now 4.11 Å away), and lies 1.8 Å off the site, and one S atom has moved 0.7 Å away from the defect's site.", "At a charge of +2 the defect can capture an electron from the conduction-band bottom, which frees 1.42 eV. The atoms then move, by 2.8 amu^½ Å in mass-weighted distance, and give 0.14 eV to phonons, so the emission peaks at 1.28 eV. By the forces that set off that motion, the phonons' mean energy is 23 meV, and so the Huang–Rhys factor is 6.2. That makes the band 0.14 eV wide at half its height in the cold, and 0.21 eV at 300 K. The two states' parabolas cross 2.8 eV up, which is the classical barrier to capture without light. Any error in HSE06's gap passes into these energies. Stiff modes rule the phonons' mean energy, so the Huang–Rhys factor is a lower bound. This isn't the light of a transition within Tb's own d or f shells, which wasn't calculated. In our tests in GaN, this method's emission peaks were 0.15 to 0.9 eV too low.", "The 4f electrons of Tb are held in the core, so any band edge, level or trapping that they would bring is left out. No run was made at a negative charge, since the search stops where PBEsol shows no level of the defect's own for more electrons, so such a state isn't ruled out.", "At a charge of +2 it has moved so far that it is really an interstitial beside a vacancy. Only the nearest neighbours are listed, so longer bonds may be left out."]}, "run_times": {"this_property": ["Our DFT code, r²SCAN single point (8 atoms, 48 k-points): 9 s on 4 vCPUs (AMD EPYC).", "Our DFT code, HSE06 single point with band energies (8 atoms, 54 k-points, bands at 7 k-points): 76 s on 16 vCPUs (AMD EPYC).", "Our DFT code, r²SCAN single point with band energies (8 atoms, 108 k-points, bands at 4 k-points): 10 s on 4 vCPUs (AMD EPYC).", "Our DFT code, r²SCAN DFPT Γ-point phonons, permittivity and Born charges with their ground state (8 atoms, 96 k-points, further k-points of its own for the field's response): 42 s on 16 vCPUs (AMD EPYC).", "pydefect, finite-size charge corrections, 12 runs: 2 to 3 s each on 4 vCPUs (AMD EPYC), summing to 25 s.", "Its runs, timed or not, include those on the perfect crystal, and any on an element, but not those behind its hull of competing phases."]}}